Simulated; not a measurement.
{"material": "I4/mmm ZrH₂(101) on Pnma PdGe(011)", "family": "joints between two conductors", "design": {"substrate": "PdGe", "film": "ZrH2", "fit": 1}, "method": "One abrupt interface between two stoichiometric slabs in vacuum, at 0 K, with the film strained to the substrate. Indices are on the axes of each space group's standard setting. Each crystal was relaxed beforehand in r²SCAN+rVV10 in VASP. The learned potential PET-MAD ranked its faces and endings, and with D3 chose the arrangement, and but for magnetic metals and some other magnets set the film's thinning and inner displacements and each slab's far face, which DFT holds as they are. r²SCAN+rVV10 in our DFT code (PAW, 480 eV, dipole correction) relaxed up to 6 Å on each side of the interface, and the same atoms of each slab alone, for up to three pairs of endings. The values are those of the pair with the highest work of separation less the cost of its two cuts, which is the potential's less what the bare slabs gain in DFT.", "check_against_measurements": {"summary": "The works were compared with published values for 30 pairs. The 6 pairs of solid elements, whose values rest on estimated surface energies, were 0.27 J/m² off (root mean square), but the 24 of a metal on a carbide, nitride or boride, mostly measured as liquid drops and then raised by 28% (the median by which the solid metals' calculated surface energies exceed their liquids' measured surface tensions), were 1.3 J/m² too high on average, and their differences hardly beat predicting none (1.15 against 1.26 J/m²). The work functions of 41 faces, nearly all of elements, were 0.31 eV off, and 0.11 eV too low on average. Works between other compounds, and the distance, are unchecked. About a fifth of the library was added after this comparison: most of its magnets, ordered alloys and semimetals, every crystal of over 24 atoms, and those with Pr, Nd or a noble gas.", "properties": {"work of separation": {"bar": "missed, with an error in a change of 1.18 J/m², against a bar of 0.45 and 1.44 for predicting no change", "least_change_taken_as_resolved": "1.45 J/m²"}, "contact potential": {"bar": "missed, with an error in a change of 0.41 eV, against a bar of 0.30 and 0.82 for predicting no change", "least_change_taken_as_resolved": "0.45 eV"}}}, "warnings": ["Nothing tests how far the two crystals would react in time, or whether this interface could be grown. Other faces, endings or oxygen contents can give very different values."], "caution": "Some of these results are doubtful; see the notes after them.", "substrate": {"formula": "PdGe", "space_group": "Pnma", "lattice_lengths_A": [5.766, 3.518, 6.301], "face": "(011)", "cells_in_the_ending": 1, "outer_planes_before_relaxing": "Ge₂, Pd₂ at 0.8 Å, Pd₂ at 1.2 Å, Ge₂ at 2.0 Å", "on_the_relaxed_bare_face": "each element's outermost atom lies at a depth of 0.0 Å for Ge and 0.9 Å for Pd", "bare_work_function_eV": 4.72}, "film": {"formula": "ZrH2", "space_group": "I4/mmm", "lattice_lengths_A": [3.508, 3.508, 4.443], "face": "(101)", "cells_in_the_ending": 1, "outer_planes_before_relaxing": "H, Zr at 0.7 Å, H at 1.4 Å, H at 2.8 Å", "on_the_relaxed_bare_face": "each element's outermost atom lies at a depth of 0.0 Å for H and 0.8 Å for Zr", "note": "The lattice lengths are the unstrained crystal's, and the bare levels the strained film's.", "bare_work_function_eV": 3.68}, "fit": "4 cells of ZrH₂(101) on 1 of PdGe(011), with [10-1] along [100], in 41.6 Å² and 80 atoms; the film is strained by +2.9% and +1.8% in the plane and −2.0% along its normal", "values": {"work_of_separation_J_per_m2": 2.19, "shortest_distance_across_A": 2.24, "contact_potential_eV": -1.04}, "standard_errors": {}, "definitions": {"work_of_separation_J_per_m2": "The energy to part the interface into two relaxed slabs, with the film still strained.", "shortest_distance_across_A": "The shortest distance between an atom of the substrate and one of the film.", "contact_potential_eV": "The film's work function less the substrate's, on the bare faces that join."}, "search": ["the learned potential PET-MAD, with D3's dispersion, relaxed 32 placings, and has a work of separation of 2.32 J/m² for this one", "PdGe ends, before relaxing and in one cell of its face, in Ge₂, Pd₂ at 0.8 Å, Pd₂ at 1.2 Å, Ge₂ at 2.0 Å", "ZrH₂ ends, before relaxing and in one cell of its face, in H, Zr at 0.7 Å, H at 1.4 Å, H at 2.8 Å"], "other_endings": [], "bonding": "shortest distance across 2.24 Å (H–Pd, the film's atom first); contacts within 1.17 times their covalent radii and 0.7 Å of both atoms' shortest: Zr–Ge 14.4 per nm² at 2.74–3.07 Å, Zr–Pd 14.4 per nm² at 3.02–3.58 Å", "structure": {"cell_A": [[5.766, 0.0, 0.0], [0.0, 7.217, 0.0], [0.0, 0.0, 35.84]], "symbols": "Ge Ge Pd Pd Pd Pd Ge Ge Ge Ge Pd Pd Pd Pd Ge Ge Ge Ge Pd Pd Pd Pd Ge Ge Ge Ge Pd Pd Pd Pd Ge Ge H Zr H H Zr H H Zr H H Zr H H Zr H H Zr H H Zr H H Zr H H Zr H H Zr H H Zr H H Zr H H Zr H H Zr H H Zr H H Zr H", "substrate_atoms": 32, "positions_from_the_learned_potential_A": [[1.9, 0.42, 7.03], [1.0, 4.03, 7.03], [2.86, 2.59, 7.89], [0.03, 6.2, 7.88], [2.81, 5.48, 8.13], [0.08, 1.88, 8.13], [3.95, 0.41, 8.82], [4.71, 4.02, 8.82], [1.78, 2.06, 10.02], [1.1, 5.67, 10.02], [2.93, 4.19, 10.82], [5.72, 0.58, 10.82], [2.88, 7.17, 11.15], [0.01, 3.56, 11.15], [3.95, 2.08, 11.97], [4.7, 5.69, 11.97], [1.82, 3.81, 13.05], [1.06, 0.2, 13.05], [2.9, 5.95, 13.88], [5.75, 2.35, 13.88], [2.86, 1.68, 14.22], [0.02, 5.29, 14.2], [3.95, 3.83, 15.03], [4.69, 0.22, 15.01], [1.85, 5.58, 16.15], [1.12, 1.97, 16.15], [2.92, 0.52, 17.12], [5.72, 4.13, 16.9], [2.82, 3.44, 17.32], [0.07, 7.01, 17.18], [3.92, 5.58, 17.94], [4.8, 1.99, 17.84], [1.75, 0.13, 28.81], [3.69, 0.12, 28.0], [5.7, 0.13, 27.41], [3.94, 0.13, 25.99], [0.18, 0.13, 25.29], [2.17, 0.13, 24.66], [0.36, 0.12, 23.24], [2.32, 0.14, 22.62], [4.32, 0.16, 21.99], [2.38, 0.16, 20.5], [1.59, 5.52, 19.71], [0.59, 0.08, 19.39], [4.63, 1.93, 28.81], [0.8, 1.93, 28.0], [2.81, 1.93, 27.41], [1.06, 1.93, 25.99], [3.06, 1.93, 25.29], [5.06, 1.93, 24.66], [3.25, 1.93, 23.24], [5.27, 1.93, 22.64], [1.46, 1.94, 21.82], [5.4, 1.94, 20.6], [4.4, 0.15, 19.97], [3.46, 1.94, 19.93], [1.75, 3.74, 28.81], [3.69, 3.73, 28.0], [5.7, 3.74, 27.41], [3.94, 3.74, 25.99], [0.18, 3.74, 25.29], [2.17, 3.74, 24.66], [0.35, 3.75, 23.24], [2.31, 3.72, 22.62], [4.31, 3.71, 21.99], [2.4, 3.7, 20.51], [1.48, 1.92, 19.65], [0.6, 3.77, 19.42], [4.63, 5.54, 28.81], [0.8, 5.54, 28.0], [2.81, 5.54, 27.41], [1.06, 5.54, 25.99], [3.06, 5.54, 25.29], [5.06, 5.54, 24.66], [3.23, 5.54, 23.24], [5.24, 5.54, 22.6], [1.44, 5.54, 21.84], [5.46, 5.55, 20.51], [4.43, 3.74, 19.96], [3.48, 5.56, 20.75]], "relaxed_positions_A": [[1.9, 0.42, 7.03], [1.0, 4.03, 7.03], [2.86, 2.59, 7.89], [0.03, 6.2, 7.88], [2.81, 5.48, 8.13], [0.08, 1.88, 8.13], [3.95, 0.41, 8.82], [4.71, 4.02, 8.82], [1.78, 2.06, 10.02], [1.1, 5.67, 10.02], [2.93, 4.19, 10.82], [5.72, 0.58, 10.82], [2.88, 7.17, 11.15], [0.01, 3.56, 11.15], [3.95, 2.08, 11.97], [4.7, 5.69, 11.97], [1.8, 3.8, 13.05], [1.07, 0.2, 13.06], [2.9, 5.92, 13.85], [5.75, 2.32, 13.9], [2.86, 1.68, 14.21], [0.03, 5.3, 14.2], [3.97, 3.82, 15.05], [4.67, 0.2, 15.01], [1.88, 5.57, 16.16], [1.16, 1.97, 16.19], [2.91, 0.51, 17.23], [5.78, 4.13, 16.94], [2.85, 3.45, 17.4], [0.09, 7.0, 17.2], [3.97, 5.58, 17.98], [4.82, 1.98, 17.85], [1.53, 0.12, 28.81], [3.46, 0.12, 27.99], [5.47, 0.12, 27.4], [3.72, 0.12, 25.99], [-0.04, 0.12, 25.29], [1.95, 0.12, 24.65], [0.26, 0.11, 23.24], [2.25, 0.13, 22.62], [4.25, 0.18, 22.02], [2.4, 0.17, 20.5], [1.61, 5.51, 19.71], [0.63, 0.07, 19.35], [4.41, 1.93, 28.81], [0.58, 1.92, 27.99], [2.59, 1.92, 27.4], [0.84, 1.93, 25.99], [2.84, 1.92, 25.29], [4.83, 1.93, 24.65], [3.15, 1.93, 23.23], [5.22, 1.93, 22.65], [1.42, 1.92, 21.85], [5.42, 1.93, 20.62], [4.45, 0.15, 20.0], [3.5, 1.93, 19.93], [1.53, 3.73, 28.81], [3.46, 3.73, 27.99], [5.47, 3.73, 27.4], [3.72, 3.73, 25.99], [-0.04, 3.73, 25.29], [1.95, 3.73, 24.65], [0.26, 3.75, 23.24], [2.25, 3.72, 22.61], [4.24, 3.68, 22.01], [2.42, 3.68, 20.52], [1.53, 1.93, 19.65], [0.65, 3.76, 19.4], [4.41, 5.54, 28.81], [0.58, 5.53, 27.99], [2.59, 5.53, 27.4], [0.84, 5.53, 25.99], [2.84, 5.53, 25.29], [4.83, 5.53, 24.65], [3.14, 5.54, 23.24], [5.18, 5.54, 22.6], [1.39, 5.54, 21.85], [5.47, 5.54, 20.5], [4.47, 3.73, 19.99], [3.51, 5.55, 20.82]], "largest_force_eV_per_A": 0.033}, "notes_on_the_results": {"warnings": ["The joined cell has rearranged, moving an atom of H in ZrH₂ by 1.5 Å, and another search could end elsewhere."]}, "run_times": ["structure search with the learned potential PET-MAD and D3 (80 atoms): 142 s on 16 vCPUs (AMD EPYC).", "r²SCAN+rVV10 relaxation of a slab in our DFT code, 3 runs (32 to 80 atoms): 46 to 111 s each on 16 vCPUs (AMD EPYC).", "r²SCAN+rVV10 single point of a slab in our DFT code, 3 runs (32 to 80 atoms): 35 to 284 s each on 16 vCPUs (AMD EPYC)."]}